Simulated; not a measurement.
{"formula": "C10H18MnN2O8", "space_group": "P2_1/c", "property": "phonon spectrum", "method": {"name": "harmonic phonons by finite displacements in r²SCAN+rVV10", "program": "The DFT code for the forces and phonopy 4.13 for the interpolation, with our own scripts for the force constants and sums", "known_error": "In our tests of r²SCAN on magnetic insulators, mostly with a U, the highest optical frequency at Γ, without any longitudinal shift, was typically 1% from the measured one and at worst 35% (17 crystals), and the entropy, which lacks the spins' part, up to 22% too low (4)."}, "notes": ["The force constants are from frozen waves at 8 distinct wavevectors, on a superlattice that is at least 16 Å across.", "Its magnetic state has less symmetry than its space group, as has any distortion that comes with it, which can split modes, and where it makes two kinds of one named point, the softer is listed.", "The LO–TO splitting is from Born charges and ε∞ found by perturbation theory with PBEsol+U, on the crystal as relaxed in PBEsol+U, with a U of 3.9 eV on Mn, so the longitudinal modes and the highest frequency are less sure than the rest.", "The sums over the modes are given whether or not the crystal survives to each temperature, and leave out anharmonicity, thermal expansion and the spins' part.", "An instability between the calculated wavevectors could be missed, as could a weak one to a uniform strain.", "The Debye temperature is that of a Debye spectrum with the same mean frequency, and can lie far from the usual one, which rests on the sound waves.", "The dispersion's lines are in the reciprocal axes of the conventional cell, and run from Γ up to the wave that doubles the primitive cell. A point with * is interpolated, which is least sure for the lowest branches, and can make a real mode imaginary. At ζ = 0 the longitudinal modes have their shift for that direction. Only the lowest and the highest modes are listed, and … stands for the rest.", "Wavevectors q are in the reciprocal axes of the conventional cell.", "The remaining notes are on the crystal's structure and ground state.", "Without a U, the gap in r²SCAN+rVV10 of a compound with moments on an open d shell can be several times too narrow.", "r²SCAN+rVV10 can choose the wrong magnetic order, or give one to a crystal that really has none."], "caution": "Some of these results are doubtful; see the notes after them.", "structure": {"cell": {"a": 8.387, "b": 11.926, "c": 8.032, "beta": 115.36}, "sites": [["N", "4e", 0.4284, 0.2171, 0.0145], ["H", "4e", 0.1281, 0.663, 0.7503], ["H", "4e", 0.1207, 0.7136, 0.5635], ["H", "4e", 0.165, 0.2434, 0.9316], ["H", "4e", 0.3302, 0.125, 0.4063], ["H", "4e", 0.3097, 0.6834, 0.3063], ["H", "4e", 0.3781, 0.626, 0.5292], ["H", "4e", 0.4529, 0.5647, 0.3737], ["H", "4e", 0.4724, 0.665, 0.1086], ["H", "4e", 0.5376, 0.124, 0.6072], ["Mn", "2a", 0, 0, 0], ["C", "4e", 0.0102, 0.0351, 0.3864], ["C", "4e", 0.038, 0.5772, 0.9696], ["C", "4e", 0.2693, 0.1798, -0.0142], ["C", "4e", 0.4191, 0.6431, 0.4197], ["C", "4e", 0.4568, 0.1669, 0.4781], ["O", "4e", 0.0236, 0.0792, 0.2517], ["O", "4e", 0.0844, 0.6704, 0.9331], ["O", "4e", 0.1493, 0.6454, 0.6408], ["O", "4e", 0.2389, 0.0815, 0.0158]], "relaxed_in": "r²SCAN+rVV10", "starting_structure": "a measured one from the Crystallography Open Database"}, "values": {"has_imaginary_modes": null, "highest_frequency_cm-1": 3310, "optical_frequencies_at_gamma_cm-1": [43, 47, 48, 52, 55, 57, 60, 62, 68, 74, 78, 78, 79, 86, 87, 89, 91, 97, 103, 103, 107, 108, 113, 120, 120, 121, 123, 128, 131, 138, 139, 144, 145, 152, 156, 157, 167, 175, 177, 187, 188, 192, 196, 199, 200, 200, 204, 205, 209, 212, 213, 215, 215, 236, 239, 245, 250, 260, 261, 264, 264, 269, 271, 318, 334, 339, 364, 367, 367, 369, 370, 372, 373, 374, 376, 377, 380, 384, 393, 407, 410, 411, 411, 424, 445, 646, 647, 650, 652, 652, 655, 677, 677, 678, 679, 723, 733, 745, 749, 753, 764, 797, 797, 850, 851, 855, 857, 860, 861, 873, 874, 875, 876, 935, 941, 941, 945, 1008, 1008, 1008, 1009, 1066, 1066, 1067, 1068, 1097, 1098, 1105, 1108, 1112, 1116, 1119, 1119, 1120, 1120, 1124, 1124, 1124, 1126, 1168, 1169, 1169, 1169, 1257, 1257, 1258, 1258, 1401, 1402, 1404, 1404, 1422, 1422, 1422, 1423, 1434, 1436, 1441, 1442, 1451, 1451, 1456, 1457, 1459, 1468, 1469, 1471, 1471, 1482, 1486, 1490, 1490, 1492, 1494, 1499, 1513, 1532, 1532, 1535, 1537, 1537, 1544, 1572, 1615, 1624, 1658, 1659, 1673, 1675, 1676, 1682, 1683, 1690, 1812, 1812, 3020, 3020, 3021, 3022, 3033, 3034, 3034, 3034, 3043, 3043, 3044, 3045, 3090, 3090, 3091, 3091, 3118, 3118, 3118, 3119, 3136, 3136, 3137, 3137, 3160, 3160, 3162, 3162, 3165, 3168, 3189, 3203, 3253, 3264, 3274, 3310], "frequencies_at_zone_boundary_cm-1": {"q = (1/2, 1/2, 1/2)": [27, 27, 48, 48, 54, 54, 64, 64, 68, 68, 72, 72, 75, 75, 84, 84, 88, 88, 93, 93, 100, 100, 107, 107, 112, 112, 121, 121, 124, 124, 135, 135, 147, 147, 150, 150, 162, 162, 162, 162, 169, 169, 175, 175, 189, 189, 200, 200, 207, 207, 209, 209, 213, 213, 222, 222, 239, 239, 244, 244, 263, 263, 264, 264, 269, 269, 314, 314, 347, 347, 361, 361, 369, 369, 371, 371, 375, 375, 382, 382, 408, 408, 409, 409, 414, 414, 431, 431, 647, 647, 651, 651, 653, 653, 678, 678, 678, 678, 728, 728, 752, 752, 758, 758, 797, 797, 854, 854, 856, 856, 862, 862, 875, 875, 876, 876, 938, 938, 948, 948, 1008, 1008, 1008, 1008, 1066, 1066, 1067, 1067, 1098, 1098, 1107, 1107, 1113, 1113, 1118, 1118, 1120, 1120, 1125, 1125, 1126, 1126, 1168, 1168, 1170, 1170, 1258, 1258, 1258, 1258, 1402, 1402, 1403, 1403, 1422, 1422, 1423, 1423, 1437, 1437, 1438, 1438, 1452, 1452, 1453, 1453, 1464, 1464, 1469, 1469, 1477, 1477, 1487, 1487, 1491, 1491, 1496, 1496, 1520, 1520, 1536, 1536, 1540, 1540, 1570, 1570, 1622, 1622, 1660, 1660, 1668, 1668, 1678, 1678, 1697, 1697, 1812, 1812, 3020, 3020, 3022, 3022, 3034, 3034, 3034, 3034, 3043, 3043, 3044, 3044, 3090, 3090, 3091, 3091, 3118, 3118, 3119, 3119, 3136, 3136, 3137, 3137, 3160, 3160, 3162, 3162, 3185, 3185, 3188, 3188, 3263, 3263, 3290, 3290], "q = (0, 1/2, 0)": [29, 29, 31, 31, 45, 45, 58, 58, 60, 60, 66, 66, 76, 76, 80, 80, 86, 86, 91, 91, 94, 94, 107, 107, 108, 108, 115, 115, 126, 126, 130, 130, 136, 136, 147, 147, 153, 153, 170, 170, 171, 171, 188, 188, 194, 194, 199, 199, 202, 202, 209, 209, 213, 213, 221, 221, 236, 236, 243, 243, 261, 261, 267, 267, 272, 272, 321, 321, 360, 360, 367, 367, 369, 369, 371, 371, 376, 376, 377, 377, 390, 390, 409, 409, 411, 411, 436, 436, 647, 647, 651, 651, 653, 653, 677, 677, 679, 679, 727, 727, 747, 747, 760, 760, 797, 797, 851, 851, 856, 856, 861, 861, 873, 873, 876, 876, 937, 937, 944, 944, 1008, 1008, 1008, 1008, 1066, 1066, 1068, 1068, 1098, 1098, 1106, 1106, 1114, 1114, 1119, 1119, 1120, 1120, 1124, 1124, 1127, 1127, 1168, 1168, 1170, 1170, 1257, 1257, 1258, 1258, 1403, 1403, 1404, 1404, 1422, 1422, 1422, 1422, 1435, 1435, 1441, 1441, 1452, 1452, 1457, 1457, 1463, 1463, 1469, 1469, 1478, 1478, 1487, 1487, 1492, 1492, 1497, 1497, 1528, 1528, 1536, 1536, 1540, 1540, 1571, 1571, 1620, 1620, 1658, 1658, 1675, 1675, 1680, 1680, 1695, 1695, 1812, 1812, 3020, 3020, 3022, 3022, 3033, 3033, 3034, 3034, 3043, 3043, 3044, 3044, 3090, 3090, 3091, 3091, 3118, 3118, 3119, 3119, 3136, 3136, 3137, 3137, 3160, 3160, 3162, 3162, 3167, 3167, 3195, 3195, 3263, 3263, 3305, 3305], "q = (1/2, 0, 1/2)": [29, 29, 43, 43, 53, 53, 61, 61, 67, 68, 74, 74, 76, 76, 81, 81, 92, 92, 95, 95, 100, 100, 105, 105, 111, 111, 120, 120, 128, 128, 134, 134, 145, 145, 150, 150, 160, 160, 163, 163, 169, 169, 177, 177, 189, 190, 195, 196, 205, 205, 211, 211, 218, 218, 223, 223, 239, 239, 241, 241, 262, 262, 267, 267, 268, 268, 316, 316, 346, 346, 361, 361, 368, 368, 371, 371, 375, 375, 382, 382, 406, 406, 410, 410, 411, 411, 434, 434, 647, 647, 651, 651, 653, 653, 677, 677, 679, 679, 728, 728, 750, 750, 761, 761, 797, 797, 854, 854, 855, 855, 862, 862, 875, 875, 876, 876, 939, 939, 948, 948, 1008, 1008, 1008, 1008, 1066, 1066, 1067, 1067, 1098, 1098, 1107, 1107, 1113, 1113, 1119, 1119, 1120, 1120, 1124, 1124, 1125, 1125, 1168, 1168, 1169, 1169, 1258, 1258, 1258, 1258, 1402, 1402, 1403, 1403, 1422, 1422, 1423, 1423, 1436, 1436, 1438, 1439, 1452, 1452, 1453, 1453, 1464, 1464, 1469, 1469, 1478, 1478, 1487, 1487, 1492, 1492, 1495, 1495, 1524, 1524, 1537, 1537, 1543, 1543, 1564, 1564, 1622, 1622, 1662, 1662, 1668, 1668, 1678, 1678, 1696, 1696, 1812, 1812, 3020, 3020, 3022, 3022, 3034, 3034, 3034, 3034, 3043, 3043, 3044, 3044, 3090, 3090, 3091, 3091, 3118, 3118, 3119, 3119, 3136, 3136, 3137, 3137, 3160, 3160, 3162, 3162, 3181, 3181, 3196, 3196, 3258, 3258, 3291, 3291], "q = (0, 0, 1/2)": [31, 31, 42, 42, 52, 52, 58, 58, 60, 60, 66, 66, 76, 76, 83, 84, 91, 91, 96, 96, 99, 99, 106, 106, 110, 110, 115, 115, 124, 124, 133, 133, 145, 145, 151, 151, 161, 161, 168, 168, 170, 170, 179, 179, 190, 191, 201, 201, 205, 205, 206, 206, 213, 214, 224, 224, 239, 239, 242, 242, 263, 263, 266, 266, 268, 268, 316, 317, 347, 347, 361, 361, 367, 367, 372, 372, 375, 375, 382, 382, 405, 405, 410, 410, 411, 411, 434, 435, 647, 647, 651, 651, 653, 653, 677, 677, 678, 678, 728, 728, 751, 751, 762, 762, 797, 797, 853, 853, 855, 855, 862, 862, 873, 873, 875, 875, 939, 939, 946, 946, 1008, 1008, 1008, 1008, 1066, 1066, 1067, 1067, 1098, 1098, 1107, 1107, 1113, 1113, 1119, 1119, 1120, 1120, 1124, 1124, 1125, 1125, 1168, 1168, 1169, 1169, 1258, 1258, 1258, 1258, 1402, 1402, 1403, 1403, 1422, 1422, 1423, 1423, 1436, 1436, 1439, 1439, 1451, 1451, 1455, 1455, 1464, 1464, 1469, 1469, 1478, 1478, 1486, 1486, 1493, 1493, 1495, 1495, 1529, 1529, 1531, 1531, 1543, 1543, 1571, 1571, 1622, 1622, 1666, 1666, 1668, 1669, 1680, 1680, 1681, 1681, 1812, 1812, 3020, 3020, 3022, 3022, 3034, 3034, 3034, 3034, 3043, 3043, 3044, 3044, 3090, 3091, 3091, 3091, 3118, 3118, 3119, 3119, 3136, 3136, 3136, 3137, 3160, 3160, 3162, 3162, 3181, 3181, 3198, 3198, 3258, 3258, 3291, 3291], "q = (1/2, 0, 0)": [32, 32, 36, 42, 47, 48, 56, 61, 62, 65, 65, 67, 74, 75, 80, 81, 84, 86, 87, 88, 103, 104, 106, 108, 113, 115, 115, 121, 123, 126, 132, 136, 139, 140, 140, 152, 153, 158, 160, 166, 167, 170, 173, 175, 192, 193, 193, 196, 199, 204, 207, 214, 215, 217, 219, 220, 239, 241, 245, 253, 259, 262, 264, 264, 269, 271, 324, 331, 343, 366, 366, 367, 367, 370, 373, 374, 375, 376, 377, 380, 384, 394, 407, 410, 410, 411, 424, 447, 646, 647, 650, 651, 652, 655, 676, 678, 679, 680, 723, 733, 743, 750, 754, 763, 797, 797, 848, 848, 859, 861, 866, 867, 872, 873, 880, 882, 933, 939, 947, 948, 1008, 1008, 1009, 1009, 1065, 1066, 1067, 1067, 1097, 1098, 1105, 1108, 1112, 1115, 1118, 1119, 1120, 1120, 1124, 1126, 1126, 1126, 1168, 1169, 1169, 1169, 1257, 1257, 1258, 1259, 1402, 1403, 1403, 1404, 1421, 1422, 1423, 1423, 1433, 1437, 1440, 1442, 1452, 1453, 1454, 1454, 1460, 1468, 1469, 1470, 1472, 1482, 1484, 1488, 1491, 1492, 1496, 1498, 1514, 1532, 1532, 1538, 1539, 1539, 1548, 1564, 1618, 1621, 1655, 1659, 1664, 1673, 1674, 1688, 1696, 1700, 1812, 1812, 3020, 3020, 3022, 3022, 3033, 3033, 3034, 3034, 3043, 3043, 3044, 3045, 3090, 3091, 3091, 3091, 3118, 3118, 3118, 3119, 3136, 3136, 3137, 3137, 3160, 3160, 3162, 3162, 3165, 3168, 3189, 3203, 3255, 3264, 3275, 3308], "q = (0, 1/2, 1/2)": [35, 35, 37, 37, 52, 52, 59, 59, 66, 66, 68, 68, 76, 76, 76, 76, 91, 91, 97, 97, 100, 100, 106, 106, 111, 111, 118, 118, 120, 120, 134, 134, 146, 146, 152, 152, 160, 160, 167, 167, 172, 172, 177, 177, 191, 191, 202, 202, 207, 207, 208, 208, 214, 214, 217, 217, 240, 240, 244, 244, 263, 263, 266, 266, 268, 268, 314, 314, 348, 348, 361, 361, 366, 366, 374, 374, 374, 374, 381, 381, 406, 406, 411, 411, 414, 414, 431, 431, 647, 647, 651, 651, 653, 653, 677, 677, 678, 678, 728, 728, 752, 752, 760, 760, 797, 797, 854, 854, 855, 855, 862, 862, 873, 873, 875, 875, 938, 938, 946, 946, 1008, 1008, 1008, 1008, 1066, 1066, 1067, 1067, 1098, 1098, 1107, 1107, 1113, 1113, 1118, 1118, 1120, 1120, 1125, 1125, 1126, 1126, 1168, 1168, 1169, 1169, 1258, 1258, 1258, 1258, 1402, 1402, 1403, 1403, 1422, 1422, 1423, 1423, 1436, 1436, 1439, 1439, 1452, 1452, 1455, 1455, 1464, 1464, 1468, 1468, 1478, 1478, 1485, 1485, 1492, 1492, 1496, 1496, 1526, 1526, 1534, 1534, 1534, 1534, 1582, 1582, 1619, 1619, 1667, 1667, 1668, 1668, 1678, 1678, 1683, 1683, 1812, 1812, 3020, 3020, 3022, 3022, 3034, 3034, 3034, 3034, 3043, 3043, 3044, 3044, 3091, 3091, 3091, 3091, 3118, 3118, 3119, 3119, 3136, 3136, 3137, 3137, 3160, 3160, 3162, 3162, 3187, 3187, 3188, 3188, 3263, 3263, 3291, 3291], "q = (1/2, 1/2, 0)": [38, 38, 42, 42, 50, 50, 58, 58, 60, 60, 70, 70, 76, 76, 79, 79, 84, 84, 91, 91, 100, 100, 107, 107, 113, 113, 115, 115, 123, 123, 133, 133, 135, 135, 152, 152, 157, 157, 164, 164, 169, 169, 174, 174, 193, 193, 195, 195, 202, 202, 209, 209, 214, 214, 226, 226, 237, 237, 245, 245, 261, 261, 268, 268, 269, 269, 324, 324, 361, 361, 366, 366, 368, 368, 370, 370, 376, 376, 379, 379, 389, 389, 407, 407, 411, 411, 437, 437, 647, 647, 651, 651, 653, 653, 677, 677, 679, 679, 727, 727, 746, 746, 760, 760, 797, 797, 848, 848, 860, 860, 867, 867, 872, 872, 880, 880, 936, 936, 947, 947, 1008, 1008, 1009, 1009, 1066, 1066, 1067, 1067, 1098, 1098, 1106, 1106, 1114, 1114, 1118, 1118, 1120, 1120, 1125, 1125, 1127, 1127, 1167, 1167, 1170, 1170, 1257, 1257, 1258, 1258, 1402, 1402, 1404, 1404, 1422, 1422, 1423, 1423, 1435, 1435, 1441, 1441, 1452, 1452, 1454, 1454, 1463, 1463, 1469, 1469, 1478, 1478, 1486, 1486, 1492, 1492, 1497, 1497, 1530, 1530, 1534, 1534, 1543, 1543, 1550, 1550, 1621, 1621, 1656, 1656, 1666, 1666, 1682, 1682, 1700, 1700, 1812, 1812, 3020, 3020, 3022, 3022, 3033, 3033, 3034, 3034, 3043, 3043, 3044, 3044, 3090, 3090, 3091, 3091, 3118, 3118, 3119, 3119, 3136, 3136, 3137, 3137, 3160, 3160, 3162, 3162, 3167, 3167, 3196, 3196, 3260, 3260, 3295, 3295]}, "dispersion_cm-1": {"(ζ, 0, 0)": {"ζ = 0": [0, 0, 0, 43, 47, 47, 53, 55, 57, 60, 62, 68, 74, 78, 78, 79, 86, 87, "…", 3203, 3255, 3264, 3274, 3310], "ζ = 1/4*": [20, 24, 39, 40, 47, 49, 51, 53, 58, 63, 64, 71, 71, 75, 79, "…", 3203, 3255, 3264, 3274, 3309], "ζ = 1/2": [32, 32, 36, 42, 47, 48, 56, 61, 62, 65, 65, 67, 74, 75, 79, "…", 3203, 3255, 3264, 3275, 3308]}, "(0, ζ, 0)": {"ζ = 0": [0, 0, 0, 43, 47, 47, 53, 55, 57, 60, 62, 68, 74, 78, 78, 79, 86, "…", 3203, 3253, 3274, 3301, 3310], "ζ = 1/4*": [16, 16, 27, 39, 42, 47, 56, 56, 57, 61, 63, 67, 74, 78, 79, "…", 3200, 3256, 3270, 3302, 3308], "ζ = 1/2": [29, 29, 31, 31, 45, 45, 58, 58, 60, 60, 65, 65, 76, 76, 80, 80, 86, 86, 91, 91, 94, 94, 107, 107, 108, 108, 115, 115, 126, 126, "…", 3162, 3162, 3167, 3167, 3195, 3195, 3263, 3263, 3305, 3305]}, "(0, 0, ζ)": {"ζ = 0": [0, 0, 0, 43, 47, 47, 53, 55, 57, 61, 62, 68, 74, 78, 78, 79, 86, 87, "…", 3203, 3254, 3264, 3274, 3310], "ζ = 1/4*": [24, 24, 41, 41, 47, 47, 50, 59, 61, 63, 66, 70, 75, 77, 79, "…", 3201, 3255, 3262, 3279, 3304], "ζ = 1/2": [31, 31, 42, 42, 52, 52, 58, 58, 60, 60, 66, 66, 76, 76, 83, 84, 91, 91, 96, "…", 3181, 3181, 3198, 3198, 3258, 3258, 3291, 3291]}}, "density_of_states": {"bin_width_cm-1": 200, "percent_of_modes": [21, 14, 3, 8, 6, 11, 2, 15, 4, 1, 0, 0, 0, 0, 0, 14, 2]}, "mean_frequency_cm-1": 1121, "mean_frequency_by_element_cm-1": {"N": 777, "H": 1664, "Mn": 181, "C": 840, "O": 452}, "debye_temperature_of_the_mean_frequency_K": 2150, "widest_gap_cm-1": 1207, "branch_groups": [{"branches": 66, "range_cm-1": [0, 277], "kinetic_energy_percent": {"O": 38, "C": 27, "H": 20}}, {"branches": 20, "range_cm-1": [314, 414], "kinetic_energy_percent": {"O": 46, "C": 24, "H": 20}}, {"branches": 2, "range_cm-1": [424, 447], "kinetic_energy_percent": {"O": 87}}, {"branches": 6, "range_cm-1": [646, 655], "kinetic_energy_percent": {"C": 66, "O": 33}}, {"branches": 4, "range_cm-1": [676, 680], "kinetic_energy_percent": {"C": 46, "O": 39, "H": 11}}, {"branches": 2, "range_cm-1": [723, 733], "kinetic_energy_percent": {"O": 64, "C": 20, "H": 16}}, {"branches": 4, "range_cm-1": [743, 767], "kinetic_energy_percent": {"H": 86}}, {"branches": 2, "range_cm-1": [797, 797], "kinetic_energy_percent": {"C": 95}}, {"branches": 10, "range_cm-1": [848, 884], "kinetic_energy_percent": {"H": 47, "C": 44}}, {"branches": 4, "range_cm-1": [933, 951], "kinetic_energy_percent": {"H": 93}}, {"branches": 4, "range_cm-1": [1008, 1009], "kinetic_energy_percent": {"H": 62, "C": 33}}, {"branches": 4, "range_cm-1": [1065, 1068], "kinetic_energy_percent": {"H": 65, "C": 28}}, {"branches": 2, "range_cm-1": [1097, 1099], "kinetic_energy_percent": {"C": 70, "O": 29}}, {"branches": 12, "range_cm-1": [1105, 1127], "kinetic_energy_percent": {"H": 47, "C": 46}}, {"branches": 4, "range_cm-1": [1167, 1170], "kinetic_energy_percent": {"H": 70, "C": 19, "N": 11}}, {"branches": 4, "range_cm-1": [1257, 1259], "kinetic_energy_percent": {"N": 52, "C": 27, "H": 20}}, {"branches": 4, "range_cm-1": [1401, 1404], "kinetic_energy_percent": {"H": 77, "O": 11, "C": 10}}, {"branches": 4, "range_cm-1": [1421, 1423], "kinetic_energy_percent": {"H": 78, "C": 13}}, {"branches": 4, "range_cm-1": [1433, 1442], "kinetic_energy_percent": {"H": 56, "N": 24, "C": 18}}, {"branches": 16, "range_cm-1": [1450, 1499], "kinetic_energy_percent": {"H": 90}}, {"branches": 8, "range_cm-1": [1513, 1588], "kinetic_energy_percent": {"C": 39, "H": 37, "O": 15}}, {"branches": 2, "range_cm-1": [1615, 1624], "kinetic_energy_percent": {"C": 70, "O": 25}}, {"branches": 8, "range_cm-1": [1655, 1700], "kinetic_energy_percent": {"H": 52, "C": 31, "O": 11}}, {"branches": 2, "range_cm-1": [1811, 1813], "kinetic_energy_percent": {"C": 76, "O": 23}}, {"branches": 4, "range_cm-1": [3020, 3022], "kinetic_energy_percent": {"H": 97}}, {"branches": 4, "range_cm-1": [3033, 3034], "kinetic_energy_percent": {"H": 92}}, {"branches": 4, "range_cm-1": [3043, 3045], "kinetic_energy_percent": {"H": 97}}, {"branches": 4, "range_cm-1": [3090, 3091], "kinetic_energy_percent": {"H": 91}}, {"branches": 4, "range_cm-1": [3118, 3119], "kinetic_energy_percent": {"H": 91}}, {"branches": 4, "range_cm-1": [3136, 3137], "kinetic_energy_percent": {"H": 91}}, {"branches": 8, "range_cm-1": [3160, 3208], "kinetic_energy_percent": {"H": 92}}, {"branches": 4, "range_cm-1": [3253, 3310], "kinetic_energy_percent": {"H": 94}}], "zero_point_energy_meV_per_atom": 208.4, "vibrational_free_energy_meV_per_atom": {"50 K": 208, "100 K": 207, "200 K": 200, "298 K": 189, "600 K": 135, "1000 K": 27}, "vibrational_entropy_J_per_K_mol_atoms": {"50 K": 1.5, "100 K": 4.2, "200 K": 8.8, "298 K": 12.4, "600 K": 21.4, "1000 K": 30.3}, "isochoric_heat_capacity_J_per_K_mol_atoms": {"50 K": 2.6, "100 K": 5.2, "200 K": 8.1, "298 K": 10.3, "600 K": 15.5, "1000 K": 19.3}, "isochoric_specific_heat_at_298_K_J_per_g_K": 1.15, "mean_on_site_force_constant_N_per_m": {"N": 779, "H": 231, "Mn": 144, "C": 836, "O": 441}, "rms_displacement_along_one_axis_at_298_K_Å": null, "rms_displacement_along_one_axis_at_0_K_Å": null, "rms_displacement_by_axis_at_298_K_Å": null}, "ground_state": {"method": "r²SCAN+rVV10", "program": "dft", "energy_above_hull_meV_per_atom": 182, "magnetic_order": "antiferromagnetic"}, "notes_on_the_results": {"notes": ["The mode of 27 cm⁻¹ at q = (1/2, 1/2, 1/2) is within the calculation's noise of zero, and so might be imaginary.", "The optical frequencies at Γ are without the shift of the longitudinal modes, which takes none above the highest.", "The zone's boundary is listed only where a wave doubles the cell. The softest mode there has 49% of its kinetic energy on C, 30% on O, 11% on N and 11% on H. H moves furthest.", "A mode at Γ or on the zone's boundary is too soft, beside the calculation's noise, to be sure of its frequency or that it's real, so the displacements are unsettled and may be far off, and the sums at 50 to 200 K are less sure than the rest.", "The forces are those of its calculated antiferromagnetic order at 0 K.", "The remaining notes are on the crystal's structure and ground state.", "The crystal's relaxation moved far from the starting structure.", "The spins lie 7.2 Å or more apart and hardly couple, so they would be paramagnetic at all but the lowest temperatures."]}, "run_times": {"this_property": ["r²SCAN+rVV10 single point, 1055 runs (spin-polarised): from 41 s (156 atoms, 24 k-points) to 12 min (312 atoms, 12 k-points) on 16 vCPUs, summing to 57 h.", "PBEsol+U single point (156 atoms, 12 k-points, spin-polarised): 40 s on 16 vCPUs (Intel Xeon).", "PBEsol+U relaxation, 2 runs (156 atoms, spin-polarised): 82 s (24 k-points, 2 steps) and 6.7 min (12 k-points, 14 steps) on 16 vCPUs (Intel Xeon).", "PBEsol+U single point with band energies, 2 runs (156 atoms, 24 k-points, spin-polarised): 4.7 min (bands at 50 k-points) and 4.9 min (bands at 29 k-points) on 16 vCPUs (Intel Xeon).", "PBEsol+U DFPT permittivity and Born charges with their ground state (156 atoms, 12 k-points, further k-points of its own for the field's response, spin-polarised): 4.9 min on 16 vCPUs (Intel Xeon).", "phonopy, phonon spectrum and thermal properties from given force constants (78 atoms): 24 s on 4 vCPUs (AMD EPYC).", "phonopy, phonon density of states from given force constants (78 atoms): 7 s on 4 vCPUs (AMD EPYC).", "phonopy, phonon dispersion from given force constants (78 atoms): 4 s on 4 vCPUs (AMD EPYC).", "Together these used 922 vCPU-hours."]}}